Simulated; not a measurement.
{"formula": "K3As2Br6Cl3", "space_group": "P-3m1", "property": "band gap", "method": {"name": "HSE06, without phonons or spin–orbit coupling, but for the values that name the coupling", "program": "dft", "known_error": "In our tests on 150 semiconductors to which it gave 1 to 4 eV, HSE06 missed the measured gap by 0.3 eV on average, and was up to about 1 eV too narrow in ionic ones."}, "notes": ["HSE06's band edges were sought on its k-mesh, at points where the ground state's bands lie at or near their edges, and where its own levels pointed to a narrower gap. So a place that symmetry doesn't fix is usually taken from those bands, and is only rough.", "Coordinates of k are in the reciprocal axes of the conventional cell."], "caution": "The crystal's structure or ground state is in some doubt; see the notes after the results.", "values": {"band_gap_eV": 2.6, "gap_type": "indirect, but nearly direct", "valence_top_at": "near k = (0.17, 0, 0)", "conduction_bottom_at": "Γ", "least_direct_gap_eV": 2.63, "least_direct_gap_at": "Γ", "band_gap_with_spin_orbit_eV": 2.57}, "structure": {"cell": {"a": 7.309, "c": 9.047}, "sites": [["K", "1a", 0, 0, 0], ["K", "2d", "1/3", "2/3", 0.2911], ["As", "2d", "1/3", "2/3", 0.8165], ["Br", "6i", 0.1678, 0.8322, 0.6702], ["Cl", "3e", 0.5, 0, 0]], "relaxed_in": "r²SCAN+rVV10", "starting_structure": "a calculated one, made by putting other elements into a structure from the Materials Project or the Crystallography Open Database and relaxing it with the learned potential PET-OMat"}, "ground_state": {"method": "r²SCAN+rVV10", "program": "dft", "energy_above_hull_meV_per_atom": 6, "band_gap_eV": 2.12, "magnetic_order": "none"}, "notes_on_the_results": {"notes": ["At their nearest, the two edges' k-points lie 0.17 Å⁻¹ apart.", "The gap with spin–orbit coupling is HSE06's, less the 0.03 eV that the coupling takes from the gap in r²SCAN on this structure.", "The remaining notes are on the crystal's structure and ground state.", "The crystal's strongest bonds, judged by their lengths, formed layers before its relaxation, and now form a three-dimensional network."]}, "run_times": {"this_property": ["HSE06 single point with band energies (14 atoms, 36 k-points, bands at 5 k-points): 29 s on 16 vCPUs (AMD EPYC).", "r²SCAN single point, 2 runs (14 atoms): 14 s (36 k-points) and 28 s (100 k-points) on 4 vCPUs (Intel Xeon).", "r²SCAN single point with band energies, 3 runs (14 atoms, 36 k-points): from 11 s (bands at 15 k-points) to 30 s (bands at 24 k-points) on 4 vCPUs (Intel Xeon), summing to 68 s.", "r²SCAN+SOC single point with band energies (14 atoms, 36 k-points, with a search for the band edges over many further k-points): 23 s on 16 vCPUs (Intel Xeon).", "Together these used 21 vCPU-minutes.", "Of these, the runs added for a study of the band edges with spin–orbit coupling (methods run: r²SCAN, r²SCAN+SOC) used 13 vCPU-minutes.", "A calculation may also rest on runs that weren't added for it."]}}